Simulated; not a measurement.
{"formula": "YSc2Rh", "space_group": "Cmcm", "property": "a calculation that gave no result", "of": {"calculation": "magnetocrystalline anisotropy", "settings": {"functional": "r2SCAN", "self-consistent": false}}, "method": {"name": "magnetocrystalline anisotropy, for the crystal as relaxed in r²SCAN", "program": "dft"}, "caution": "The crystal's structure or ground state is in some doubt; see the notes after the results.", "structure": {"cell": {"a": 3.729, "b": 11.666, "c": 8.528}, "sites": [["Y", "4c", 0, 0.0632, 0.25], ["Sc", "8f", 0, 0.3543, 0.0644], ["Rh", "4c", 0, 0.7585, 0.25]], "relaxed_in": "r²SCAN", "starting_structure": "a calculated one from the Alexandria database"}, "ground_state": {"method": "r²SCAN", "program": "dft", "energy_above_hull_meV_per_atom": 37, "magnetic_order": "ferromagnetic", "kind_of_order_is_decided_in_this_method": false}, "notes_on_the_results": {"notes": ["The anisotropy is not settled, since the spins' response to spin–orbit coupling could not be solved.", "The remaining notes are on the crystal's structure and ground state.", "Another structure of this formula, one from Alexandria in space group Pnma, lies 14 meV per atom below the crystal.", "DFT often gives a metal weak moments that the real one lacks, so this one's may not be real."]}, "run_times": {"this_calculation": ["r²SCAN single point with force-theorem magnetic anisotropy, stopped by an error (8 atoms, 300 k-points, spin-polarised): 49 s on 16 vCPUs (Intel Xeon)."]}}